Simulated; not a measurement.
{"formula": "LiCr2VO6", "space_group": "R3", "property": "band gap", "method": {"name": "HSE06, without phonons or spin–orbit coupling", "program": "dft", "known_error": "In our tests on 44 magnetic insulators of 3d metals, HSE06 missed the measured gap, mostly an edge of absorption, by 0.7 eV on average, and was usually too wide."}, "notes": ["The least direct gap is taken within one spin.", "HSE06's band edges were sought on its k-mesh, at points where the ground state's bands lie at or near their edges, and where its own levels pointed to a narrower gap. So a place that symmetry doesn't fix is usually taken from those bands, and is only rough.", "Excitations within a partly filled d shell can absorb light far below this gap.", "Coordinates of k are in the reciprocal axes of the conventional cell.", "The remaining notes are on the crystal's structure and ground state.", "r²SCAN+U can choose the wrong magnetic order, or give one to a crystal that really has none."], "values": {"band_gap_eV": 2.52, "gap_type": "indirect", "valence_top_at": "near k = (0, 0, 0.96)", "conduction_bottom_at": "zone-boundary point k = (0, 0.5, 1)", "least_direct_gap_eV": 2.55, "least_direct_gap_at": "near k = (0, 0, 1.1)", "sizes_of_the_largest_moments_within_atomic_spheres_μB": {"Cr": 2.44, "V": 0.14}}, "structure": {"cell": {"a": 4.945, "c": 13.608}, "sites": [["Li", "3a", 0, 0, 0], ["Cr", "3a", 0, 0, 0.2236], ["Cr", "3a", 0, 0, 0.7201], ["V", "3a", 0, 0, 0.5207], ["O", "9b", 0.0111, 0.3333, 0.1331], ["O", "9b", 0.0501, 0.6834, 0.2904]], "relaxed_in": "r²SCAN+U (U = 1 eV on Cr and 1 eV on V)", "starting_structure": "a calculated one from the Alexandria database"}, "ground_state": {"method": "r²SCAN+U", "program": "dft", "energy_above_hull_meV_per_atom": 56, "band_gap_eV": 1.23, "magnetic_order": "ferromagnetic"}, "notes_on_the_results": {"notes": ["Both edges belong to the majority spin."]}, "run_times": {"this_property": ["HSE06 single point with band energies (10 atoms, 81 k-points, bands at 8 k-points, spin-polarised): 49 s on 16 vCPUs (Intel Xeon)."]}}